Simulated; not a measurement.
{"formula": "Rb2PtF4", "space_group": "P4/mmm", "property": "electric field gradients and quadrupole couplings", "method": {"name": "r²SCAN", "program": "dft", "known_error": "In our tests on 74 crystals, 83 quadrupole couplings of various elements lay typically 10% from the measured ones, and within 25% four times in five, though small ones can be far off."}, "notes": ["The gradients are for atoms at rest. Vzz is the tensor's principal value of largest size. A coupling is the size of eQVzz/h, for the isotope's tabulated quadrupole moment Q (Stone, IAEA, INDC(NDS)-0833, 2021).", "Spin–orbit coupling is left out, which can move the gradients at and beside Pt. In our tests it moved some heavy elements' by next to nothing, and Bi's in Bi₂Se₃ by over half.", "The remaining notes are on the crystal's structure and ground state.", "In our tests on compounds of Rh, Ir, Pd, Pt or Au with oxygen or a halogen, the gap in r²SCAN was typically 30 to 50% narrower than HSE06's, which may itself be too wide.", "With spin–orbit coupling a gap in r²SCAN is usually too narrow, so it needn't be nearer the real one than the gap without."], "structure": {"cell": {"a": 6.255, "c": 3.741}, "sites": [["Rb", "2e", 0, 0.5, 0.5], ["Pt", "1a", 0, 0, 0], ["F", "4j", 0.2245, 0.2245, 0]], "relaxed_in": "r²SCAN", "starting_structure": "a calculated one from the Alexandria database"}, "values": {"sites": {"Rb": {"Vzz_1e21_V_per_m2": 2.18, "asymmetry": 0.13, "Vzz_axis": "at right angles to c", "isotope": "87Rb", "quadrupole_coupling_size_MHz": 7.04, "highest_NQR_line_MHz": 3.53}, "Pt": {"Vzz_1e21_V_per_m2": null}, "F": {"Vzz_1e21_V_per_m2": 16.2, "asymmetry": 0.01}}}, "ground_state": {"method": "r²SCAN", "program": "dft", "energy_above_hull_meV_per_atom": 44, "magnetic_order": "none"}, "notes_on_the_results": {"notes": ["In 10²¹ V/m², Vzz comes out as −22.9 (asymmetry 0.00) at Pt. That isn't given as a value, since it's what is left of large parts that cancel, on which our codes have disagreed.", "Among the atoms of Rb, Vzz lies along 2 different directions."]}, "run_times": {"this_property": ["r²SCAN single point with electric field gradients (7 atoms, 250 k-points): 8 s on 4 vCPUs (Intel Xeon)."]}}